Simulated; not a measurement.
{"step": "Ir(CH2CHCH2)3* + O* → Ir(CH2CHCH2)2* + CH2CH(CH2)O*", "face": "Ir(211)", "about": "Part of a network of reactions for the thermal atomic layer deposition of Ir on itself. The slab was cut from the crystal at rev-vdW-DF2's lattice (a = 3.859 Å), and is 8.5 Å thick, with its lowest 50% of atoms held. It has (111) terraces three atoms wide, between (100) steps. In rev-vdW-DF2's tests of this slab with Cl, CO and an adatom, a finer k-mesh than the energies' moved an energy of adsorption by up to 0.008 eV (0.4%), a wider cell (where the site was the same) by 0.009 eV (0.5%), and more held layers by 0.02 eV (1.2%), where the percentages are of those energies' mean size.", "method": "Plane-wave PAW DFT in our DFT code. rev-vdW-DF2 made the structures and vibrations, from starts that learned potentials proposed, and r²SCAN+rVV10, optB88-vdW and RPBE are single points on those structures. optB88-vdW is close kin to rev-vdW-DF2, so their agreement shows little, and RPBE has no dispersion, so it binds large fragments too weakly. A star marks what is adsorbed. Each fragment is alone in its cell on a clean face, where a film that grows is crowded and rough. Energies are electronic, with no zero-point energy unless they say so. The slab is Ir120, with its lowest 60 atoms held, in a cell of 1.82 nm² by 27.5 Å, with a dipole correction. Its k-mesh is 2×2 shifted for structures and 2×2 shifted for energies, which are extrapolated from a Gaussian smearing of 0.2 eV. Each energy had a search for lower electronic states. rev-vdW-DF2's also tested for a magnet, and the other methods have spin only where it found one. Wavenumbers are with the slab held still, so by the reduced mass the stretch of a bond to one of its atoms is too low, by up to about half where that atom is much the lighter. Reactants and products are each at their lowest found, and apart, from runs that aren't among those timed here. For a metal complex that any cycle doses, a whole silane, H2, O2, O3 and N2O, that is only among the forms in which it lands from the gas. Atoms count as bonded within 1.22 times the sum of their covalent radii plus 0.1 Å, and hollows of different stacking aren't told apart.", "search": "The learned potential PET-MAD began 64 scans, and refined the lowest. Another learned potential climbed from 32 copies of the lowest tops. DFT tried 1 of the lowest paths, and a lower one may exist. Moves between sites and conformers are taken to be faster than the step. One calculator jumped between all these structures, which is the likely cause of any warning on its trajectory's energy.", "known_errors": ["Against 15 barriers of small molecules on Ru, Rh, Ir and NiAl, derived from measurements (three are those of functionals that match molecular beams, one of them RPBE), the mean absolute error was 0.41 eV (46% of the mean size) in rev-vdW-DF2, 0.50 (55%) in r²SCAN+rVV10, 0.35 (39%) in optB88-vdW and 0.16 (18%) in RPBE. On average rev-vdW-DF2 put the 7 from the gas 0.56 eV (77%) too low, the 5 splittings on the surface 0.29 eV (31%) too low and the 3 recombinations 0.28 eV (22%) too high. In rev-vdW-DF2, 29 differences between them of over 0.2 eV (0.87 on average) were 58% off, and 86% had the right sign. So rev-vdW-DF2 missed our pass mark (0.2 eV and 25%, with differences under 50% off and 85% right in sign). RPBE met it. Trends between faces are barely tested. No measured case had a halogen, a precursor or a large ligand, or was on Mo or a silicide.", "In all 26 whole reactions that were checked against tabulated enthalpies (of metal halides, carbonyls and RuO₄), all four methods put the way from the gaseous precursor to the film too far uphill, by a mean 1.6 to 1.9 eV a molecule (47% to 57% of the mean size). Their spread doesn't show this error, and how it's shared among the steps is unknown.", "A random 162 steps were searched again on PET-MAD alone, about three times as hard and from another seed. In rev-vdW-DF2 its top was over 0.1 eV lower (about 14% of a typical barrier) in 24, and that much higher in 11. Only 10 of the lower ones were converged saddles that lead to the products, and those were at most 0.5 eV lower.", "As a test of the program alone, VASP made r²SCAN+rVV10 single points on the same structures for 1099 steps of smaller fragments without spin. Its barriers differed from our DFT code's by a mean 0.004 eV (0.6% of their mean size), and by at most 0.03."], "outcome": "On the lowest proposed path DFT couldn't converge this step's saddle, so the barrier is only an estimate, which may be too high or too low. The top is no stationary point: DFT relaxed it with its reacting coordinates held where PET-MAD's path was highest, and with springs on any other bond within the adsorbate that was about to part. Its distances from the slab were held too, as a first relaxation slid away from that point or was otherwise unsound. ", "reaction_energy_eV": {"rev-vdW-DF2": 0.02, "r²SCAN+rVV10": 0.12, "optB88-vdW": -0.05, "RPBE": -0.16, "range": "0.28 eV, of values near zero (0.17 eV without RPBE)", "signs": "differ"}, "in_rev-vdW-DF2": {"apart": {"Ir(CH2CHCH2)3*": "Ir to 5 Ir; C to 1 Ir (×4); C to 2 Ir; H to 1 Ir", "O*": "O to 2 Ir", "Ir(CH2CHCH2)2*": "Ir to 5 Ir; C to 1 Ir (×3)", "CH2CH(CH2)O*": "C to 1 Ir (×2); O to 1 Ir"}, "at_the_top": {"bonds_to_the_slab_Å": {"C18–Ir(s)": [2.11], "C21–Ir(s)": [2.09], "H22–Ir(s)": [1.82], "O26–Ir(s)": [1.93, 1.93]}, "own_bonds_Å": {"Ir1–C2": 2.28, "Ir1–C5": 2.16, "C2–C5": 1.4, "Ir1–C7": 2.08, "C5–C7": 1.44, "Ir1–C10": 2.22, "C10–C13": 1.48, "C13–C15": 1.36, "Ir1–C21": 2.19, "C18–C21": 1.49, "Ir1–H22": 1.88, "C21–H22": 1.28, "Ir1–C23": 2.14, "C21–C23": 1.44}, "bader_charge_e": -0.61, "bader_charges_e": {"Ir1": 0.49, "C2": -0.13, "C5": -0.07, "C7": -0.09, "C10": -0.07, "C13": -0.02, "C15": -0.09, "C18": -0.14, "C21": -0.22, "C23": -0.09, "O26": -0.79}, "work_function_eV": {"clean": 5.53, "with_it": 4.58}, "d_band_centre_of_the_bonded_atoms_when_clean_eV": -1.9, "largest_move_of_a_slab_atom_Å": 0.13, "wavenumbers_cm-1": "58i 29i 21 49 64 90 103 110 130 131 149 167 209 231 250 258 328 369 384 411 413 433 452 486 521 535 552 632 641 689 734 762 772 798 848 854 898 906 911 918 934 952 972 974 986 1001 1014 1063 1086 1147 1150 1177 1205 1243 1269 1340 1365 1365 1368 1406 1424 1439 1463 1538 2904 2951 2960 2984 2985 2988 3002 3055 3064 3065 3075 3076 3083 3101", "structure_Å": "Ir1 0.00 0.00 2.79; C2 2.09 0.91 2.68; H3 1.83 1.96 2.55; H4 2.85 0.53 1.99; C5 1.85 0.22 3.88; H6 2.41 -0.69 4.11; C7 0.69 0.58 4.66; H8 0.44 1.64 4.79; H9 0.44 -0.04 5.53; C10 0.22 -2.18 3.14; H11 0.52 -2.14 4.20; H12 -0.79 -2.61 3.06; C13 1.19 -2.95 2.34; H14 0.79 -3.87 1.91; C15 2.52 -2.75 2.16; H16 3.06 -1.86 2.48; H17 3.14 -3.58 1.80; C18 -1.96 2.13 1.94; H19 -0.97 2.63 1.83; H20 -2.53 2.56 2.77; C21 -1.91 0.65 1.95; H22 -0.91 0.37 1.19; C23 -2.11 -0.18 3.11; H24 -2.48 0.32 4.01; H25 -2.48 -1.20 2.98; O26 -1.05 -4.16 1.34; Ir(s) -2.86 2.44 0.06; Ir(s) -2.23 -0.26 0.10; Ir(s) -1.15 -5.63 0.10; Ir(s) -1.74 -2.86 0.09"}}, "notes": ["Whatever has over nine atoms other than H is in a wider cell than the rest. Each energy is taken against its own cell's clean slab.", "Past the top further bonds part, to give IrH(CH2CHCH2)(CH2CCH2)* + CH2CH(CH2)O*, so the path doesn't end at the equation's products, and any backward rate follows only from detailed balance."], "run_times": ["a search for a fragment's poses with the learned potential PET-MAD (145 atoms): 1,991 s on 16 vCPUs (Intel Xeon).", "a search for a step's saddles with the learned potential PET-MAD (146 atoms): 7,541 s on 16 vCPUs (Intel Xeon).", "rev-vdW-DF2 search for a saddle and its ends in our DFT code, with the learned potential PET-MAD choosing the steps (146 atoms): 25,091 s on 16 vCPUs (AMD EPYC).", "rev-vdW-DF2 relaxation of a slab in our DFT code (120 atoms): 117 s on 16 vCPUs (AMD EPYC).", "rev-vdW-DF2 single point on a slab in our DFT code, with a search for lower electronic states, 3 runs (120 to 146 atoms): 104 to 824 s each on 16 vCPUs (AMD EPYC, Intel Xeon).", "r²SCAN+rVV10 single point on a slab in our DFT code, with a search for lower electronic states, 2 runs (120 to 146 atoms): 311 to 623 s each on 16 vCPUs (AMD EPYC, Intel Xeon).", "optB88-vdW single point on a slab in our DFT code, with a search for lower electronic states, 2 runs (120 to 146 atoms): 108 to 120 s each on 16 vCPUs (AMD EPYC).", "RPBE single point on a slab in our DFT code, with a search for lower electronic states, 2 runs (120 to 146 atoms): 76 to 102 s each on 16 vCPUs (AMD EPYC).", "searches for saddles and their ends with a learned potential, and not DFT (146 atoms): 52 s on one shared H100.", "rev-vdW-DF2 relaxation of a held top in our DFT code, with the learned potential PET-MAD choosing the steps (146 atoms): 472 s on 16 vCPUs (Intel Xeon).", "rev-vdW-DF2 force constants of an adsorbate by finite differences in our DFT code, 5 runs (146 atoms): 1,666 to 3,222 s each on 16 vCPUs (AMD EPYC, Intel Xeon)."]}